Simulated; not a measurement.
{"formula": "YCo9Al2", "space_group": "P4/mbm", "property": "band gap", "method": {"name": "HSE06, without phonons or spin–orbit coupling", "program": "dft", "known_error": "In our tests HSE06 closed several narrow gaps, of up to 0.3 eV, and an optical one of 0.75 eV. A zero can also be false where the real crystal has a lower symmetry."}, "notes": ["The remaining notes are on the crystal's structure and ground state.", "r²SCAN puts the magnetic metals Cr, Fe and Co too low in energy beside many of their compounds, so one that has been made can seem unstable, most of all where that element is among its competing phases.", "r²SCAN can give a metal moments that are too large, or that the real one lacks, and can choose the wrong order."], "structure": {"cell": {"a": 7.95, "c": 4.811}, "sites": [["Y", "2a", 0, 0, 0], ["Co", "2c", 0, 0.5, 0.5], ["Co", "8j", 0.0698, 0.2093, 0.5], ["Co", "8k", 0.1759, 0.6759, 0.2337], ["Al", "4g", 0.3798, 0.8798, 0]], "relaxed_in": "r²SCAN", "starting_structure": "a calculated one from the Alexandria database"}, "values": {"band_gap_eV": 0.0}, "ground_state": {"method": "r²SCAN", "program": "dft", "energy_above_hull_meV_per_atom": 49, "band_gap_eV": 0.0, "magnetic_order": "ferromagnetic"}, "notes_on_the_results": {"notes": ["Neither spin has a gap at the Fermi level in HSE06.", "HSE06's result is from a start with a U on the d or f orbitals (but none in the result), which ends 4 meV per atom below the usual start, with no atom moved."]}, "run_times": {"this_property": ["HSE06 single point with band energies, 2 runs (24 atoms, 54 k-points, bands at 12 k-points, spin-polarised): 99 s to 2.2 min each on 32 vCPUs.", "HSE06 single point (24 atoms, 54 k-points, spin-polarised): 2.9 min on 16 vCPUs (AMD EPYC).", "Together these used 2.8 vCPU-hours."]}}